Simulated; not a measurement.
{"formula": "ScFe4P12", "space_group": "Im-3", "property": "orbital make-up of the electronic states", "method": {"name": "r²SCAN, with Löwdin's projections of the states", "program": "our DFT code", "known_error": "In our tests on 61 crystals, our DFT code and VASP agreed within 0.05 eV on a centre and 1 point on a share nine times in ten, but another choice of orbitals often changes a share by 10 to 60% of itself, and typically moves a centre by 0.1 eV, or by 0.3 for an early metal's d and 0.7 for a metal's p."}, "notes": ["Our DFT code projects the states on free atoms' orbitals, made orthogonal by Löwdin's method, and our own script averages over energy, so counts and shares are approximate.", "A shell's centre is the mean energy of the middle 80% of its filled states, over all its element's atoms, and its marks are the means around their 10% and 90% points. Its count includes its share of the bonds, so a formally empty shell has one too.", "Energies are from the Fermi level, and states are counted down to −12 eV, or −17 for Sc 3d and P 3p. A shell may have gaps between its marks, so its centre is a mean and needn't be a level. Weight in a distant band can pull a mark far out, and the centre too.", "Densities of states are of both spins, and are converged to about 5%, except beside narrow peaks and in dips. Those at the Fermi level are averaged over about 0.1 eV, so beside a steep edge they take in its tail.", "The rest of the states lies in shells that aren't named, such as most elements' outer s, or in no orbital, as between the atoms. Most metals' empty p shells aren't projected on, so their neighbours' counts and shares take in part of that weight.", "The d shell of Sc is wide enough to take in part of the neighbours' states, so its weight in the filled states and at the Fermi level can be too high.", "The remaining notes are on the crystal's structure and ground state.", "r²SCAN puts the magnetic metals Cr, Fe and Co too low in energy beside many of their compounds, so one that has been made can seem unstable, most of all where that element is among its competing phases."], "structure": {"cell": {"a": 7.722}, "sites": [["Sc", "2a", 0, 0, 0], ["Fe", "8c", 0.25, 0.25, 0.25], ["P", "24g", 0, 0.1486, 0.3506]], "relaxed_in": "r²SCAN", "starting_structure": "a calculated one from the Alexandria database"}, "values": {"filled_shells": {"Sc 3d": {"electrons_per_atom": 1.8, "centre_eV": -2.88, "lower_mark_eV": -8.9, "upper_mark_eV": -0.5}, "Fe 3d": {"electrons_per_atom": 7.1, "centre_eV": -1.46, "lower_mark_eV": -4.3, "upper_mark_eV": -0.3}, "P 3p": {"electrons_per_atom": 3.4, "centre_eV": -3.98, "lower_mark_eV": -9.3, "upper_mark_eV": -1.0}}, "states_at_the_fermi_level_per_eV_per_atom": 0.37, "mean_states_per_eV_per_atom_in_ranges_from_the_fermi_level": {"−1.5 to 0 eV": 1.01, "−0.3 to 0 eV": 0.77, "0 to 0.3 eV": 0.16, "0 to 1.5 eV": 0.16}, "shares_at_the_fermi_level_percent": {"Fe 3d": 46, "P 3p": 44, "Sc 3d": 2, "the rest": 8}, "states_at_the_fermi_level_per_eV_per_atom_of_its_element": {"Sc 3d": 0.098, "Fe 3d": 0.72, "P 3p": 0.23}}, "ground_state": {"method": "r²SCAN", "program": "our DFT code", "energy_above_hull_meV_per_atom": 71, "magnetic_order": "none"}, "notes_on_the_results": {"notes": ["Within 1.5 eV of the Fermi level the density of states, per eV and atom and averaged over about 0.1 eV, is highest (1.50) at −0.60 eV. It stays above half of that from −1.18 to −0.18 eV. Within 1.5 eV of the Fermi level it is lowest (0.009) at +0.85 eV."]}, "run_times": {"this_property": ["Our DFT code, r²SCAN single point with density of states (17 atoms, 7×7×7 k-mesh, 12×12×12 k-mesh for the density of states): 15 s on 16 vCPUs (AMD EPYC)."]}}